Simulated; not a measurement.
{"formula": "AgCd2InSe4", "space_group": "I-42m", "property": "point defect", "of": {"defect": "V on In's site"}, "method": {"name": "r²SCAN+rVV10 supercell at one k-point, searched from several starting structures in PBEsol, corrected for its size, and set against HSE06's band edges", "program": "VASP 6.6.1, with our DFT code for the band edges and the permittivity, and pydefect 0.10.1 for the correction", "known_error": "Twenty-nine levels of Ti to Cu, nearly all in tetrahedral semiconductors, were 0.2 eV from measured ones on average, but both in gaps of over 3.5 eV were 0.8 too high; formation energies were 0.5 eV off for Schottky and Frenkel pairs, nearly all in halides, and a like calculation of neutral oxygen vacancies was 0.8 eV off."}, "notes": ["Charges from +2 to −2 were calculated, in a supercell of 48 atoms whose images lie 11.4 Å apart. There, at one mean-value k-point, away from Γ, VASP relaxed 22 defect structures with PBEsol, and then, with r²SCAN+rVV10, the best at each charge that the defect held. A relaxation stops, often at its first step in the second functional, once it is predicted to gain under 4 meV more in the first or 8 meV in the second, and that gain is counted. One that runs out of steps may have up to 50 meV left. The size correction (after Kumagai and Oba) uses a static permittivity of 10.4 to 10.6 by axis.", "Where V has a partly filled d or f shell, its levels are less sure, since r²SCAN misplaces such a shell.", "Only the nearest neighbours are listed, so longer bonds may be left out.", "The remaining notes are on the crystal's structure and ground state.", "r²SCAN+rVV10 puts Cu's and Ag's filled d levels too high, so such a compound's gap is typically 0.6 to 1.1 eV too narrow, and can close."], "caution": "Some of these results are doubtful; see the notes after them.", "values": {"host_band_gap_eV": 1.19, "stable_charges": [1, 0], "transition_levels": [{"charges": "+1/0", "above_valence_band_eV": 0.35, "below_conduction_band_eV": 0.84}], "formation_energy_with_fermi_level_at_valence_band_top_eV": {"+2": 0.5, "+1": 0.42, "0": 0.77, "-1": 2.56}, "formation_energy_with_fermi_level_in_mid_gap_eV": 0.77, "growth_for_these_energies": {"favours_the_defect": "most", "chemical_potentials_from_elements_at_0_K_eV": {"V": -1.97, "In": -1.25}, "in_equilibrium_with": ["elemental Ag", "solid CdSe from the Materials Project", "solid Ag₂Se from the Materials Project", "solid V₅Se₈ from the Materials Project"]}, "unpaired_electrons": {"+1": 1, "0": 2}, "capture_of_a_carrier": {"charge_before": 1, "captures": "electron", "zero_phonon_line_eV": 0.84, "relaxation_energy_eV": 0.22, "mean_phonon_energy_meV": 24, "huang_rhys_factor": 9.1, "classical_barrier_to_nonradiative_capture_eV": 0.45, "emission_peak_if_radiative_eV": 0.63, "emission_width_at_300_K_eV": 0.26}}, "structure": {"cell": {"a": 6.115, "c": 11.978}, "sites": [["Ag", "2a", 0, 0, 0], ["Cd", "4d", 0, 0.5, 0.25], ["In", "2b", 0, 0, 0.5], ["Se", "8i", 0.2468, 0.2468, 0.3769]], "relaxed_in": "r²SCAN+rVV10", "starting_structure": "a calculated one from the Alexandria database"}, "ground_state": {"method": "r²SCAN+rVV10", "program": "our DFT code", "energy_above_hull_meV_per_atom": 1, "magnetic_order": "none"}, "notes_on_the_results": {"notes": ["Aligned by the mean electrostatic potential, HSE06's valence-band top lies 0.32 eV below r²SCAN+rVV10's, and its conduction-band bottom 0.24 eV above r²SCAN+rVV10's, whose gap is 0.63 eV with the supercell's settings. Unless it is said below, a deep level stays put while those edges move, so its depth changes by that edge's shift.", "At a charge of +1, with one unpaired electron and 79% of the atoms' spin on one V, it has 4 Se at 2.38 Å, where In had 4 Se at 2.59 Å. At a charge of 0, with two unpaired electrons and 90% of the atoms' spin on one V, it has 4 Se at 2.45 Å, where In had 4 Se at 2.59 Å.", "These energies put the crystal 1 meV per atom above its competing phases of other formulas, which is within the functional's error, so it is taken as level with them, which narrows the chemical potentials' range or fixes them.", "At a charge of +1 the defect can capture an electron from the conduction-band bottom, which frees 0.84 eV. The atoms then move, by 2.2 amu^½ Å in mass-weighted distance, and give 0.22 eV to phonons, so the emission peaks at 0.63 eV. Of that relaxation, 0.07 eV is the correction for the cell's size, mostly for the ions' polarisation beyond it. The motion and its forces are only those within the cell. By the forces that set off that motion, the phonons' mean energy is 24 meV, and so the Huang–Rhys factor is 9.1. That makes the band 0.17 eV wide at half its height in the cold, and 0.26 eV at 300 K. The two states' parabolas cross 0.45 eV up, which is the classical barrier to capture without light. Any error in HSE06's gap passes into these energies. Stiff modes rule the phonons' mean energy, so the Huang–Rhys factor is a lower bound. This isn't the light of a transition within V's own d or f shells, which wasn't calculated. In our tests in GaN, this method's emission peaks were 0.15 to 0.9 eV too low.", "These numbers aren't settled, and are only for information. With the Fermi level at the valence-band top, the formation energy came out at 6.75 eV at a charge of −2."]}, "run_times": {"this_property": ["Our DFT code, r²SCAN single point, 2 runs (8 atoms): 6 s (75 k-points) and 12 s (200 k-points) on 4 vCPUs (Intel Xeon 6975P-C).", "Our DFT code, r²SCAN single point with band energies, 3 runs (8 atoms): from 8 s (75 k-points, bands at 4 k-points) to 14 s (5×5×5 k-mesh, bands at 70 k-points) on 4 vCPUs, summing to 31 s.", "Our DFT code, HSE06 single point (8 atoms, 75 k-points): 36 s on 16 vCPUs (AMD EPYC).", "Our DFT code, r²SCAN DFPT Γ-point phonons, permittivity and Born charges with their ground state (8 atoms, 200 k-points, further k-points of its own for the field's response): 4.3 min on 4 vCPUs (Intel Xeon 6975P-C).", "pydefect, finite-size charge corrections, 21 runs: 2 to 3 s each on 4 vCPUs, summing to 54 s.", "Its runs, timed or not, include those on the perfect crystal, and any on an element, but not those behind its hull of competing phases."]}}